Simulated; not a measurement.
{"formula": "C9H7I2Mo", "space_group": "P-1", "property": "relaxed structure and formation energy", "method": {"name": "r²SCAN+rVV10", "program": "dft", "known_error": "On molecular and organic crystals with hydrogen in our tests, none with a Hubbard U, it put 14 formation energies 0.1 eV per atom below their measured enthalpies, and made volumes 5% too small, on average. Its competing phases and elements may have used any of our builds. Put on one zero, their energies agreed within 0.13 meV per atom in nine of ten, but about one magnetic run in fifty ended in another state."}, "notes": ["The values with spin–orbit coupling rest on a further run, with no atom moved. All the others leave it out.", "The hull is built from a list of measured and predicted phases of these elements, in the same method. Most of those were relaxed by a learned potential and then loosely by DFT, which in a few left the potential's cell as it was.", "In our tests the cohesive energies of 22 transition metals missed by 0.4 eV per atom on average, and a compound carries its elements' errors in proportion.", "The formation energy leaves out zero-point energy, which matters with so much hydrogen.", "The cohesive energy is relative to free atoms, and not to free molecules.", "An organic compound can lie far above the hull and still keep, since its bonds change only over high barriers.", "The groups are judged by their atoms' distances, and leave out bonds to metals.", "A label such as C1 counts that element's sites, in the structure's order.", "Our list of phases has no other structure of this formula, so none was compared."], "caution": "Some of these results are doubtful; see the notes after them.", "values": {"formation_energy_eV_per_atom": -0.01, "energy_above_hull_meV_per_atom": 178, "cohesive_energy_eV_per_atom": 4.99, "band_gap_eV": 1.13, "gap_is_direct": false, "least_direct_gap_eV": 1.29, "density_g_per_cm3": 3.11, "volume_Å3_per_atom": 13.09, "magnetic_order": "none", "formation_energy_with_spin_orbit_eV_per_atom": -0.007, "band_gap_with_spin_orbit_eV": 1.12, "least_direct_gap_with_spin_orbit_eV": 1.28, "covalent_groups_of_non_metals_per_formula_unit": {"C9H7": 1}, "dimensions_of_bonding": 0, "is_polar": false, "nearest_neighbours_Å": {"C–H": 1.08, "C–C": 1.37, "Mo–C": 2.18, "Mo–I": 2.82}, "neighbours": {"Mo": "5 C at 2.18 to 2.44 Å, 1 Mo at 2.72 Å and 4 I (1 at 2.82, 1 at 2.83 and 2 at 2.84 Å)", "C1 and C2": "3 C at 1.41 to 1.44 Å and 1 Mo at 2.42 to 2.44 Å", "C3, C5 and C7": "1 H at 1.08 Å, 2 C at 1.43 to 1.44 Å (C–C–C 108°) and 1 Mo at 2.18 to 2.23 Å", "C4, C6, C8 and C9": "1 H at 1.08 Å and 2 C at 1.37 to 1.42 Å (C–C–C 119 to 122°)", "H1, H2, H3, H4, H5, H6 and H7": "1 C at 1.08 Å", "I1 and I2": "2 Mo at 2.82 to 2.84 Å (57 to 58° apart)"}, "lowest_mixture_of_other_formulas": [{"formula": "CH4", "space_group": "I-43m", "share_of_atoms": 0.461, "formation_energy_eV_per_atom": -0.258, "structure_is_from": "the Materials Project"}, {"formula": "C", "share_of_atoms": 0.382}, {"formula": "MoI2", "space_group": "Cmce", "share_of_atoms": 0.158, "formation_energy_eV_per_atom": -0.437, "structure_is_from": "the Materials Project"}], "energy_above_that_mixture_meV_per_atom": 178}, "measured": ["Measured at 291 K: a = 8.155 Å, b = 8.546 Å, c = 8.681 Å, α = 102.47°, β = 117.42° and γ = 93.41° (Falvello et al., Acta Crystallographica C, 1995; COD 2003335). The relaxed volume is 3.5% smaller. In the measured cell, the relaxed fractional coordinates put every atom but H within 0.19 Å of its measured place, and every H within 0.33 Å. A measured place of H is often rough, above all where it was found with X-rays, which hardly see H and put it too near the atom that it is bonded to.", "Measured: volume 13.57 Å³/atom (291 K, diffraction)."], "structure": {"cell": {"a": 7.962, "b": 8.438, "c": 8.625, "alpha": 102.43, "beta": 117.06, "gamma": 92.43}, "sites": [["Mo", "2i", 0.0374, 0.3956, 0.3797], ["C", "2i", 0.0107, 0.8776, 0.8144], ["C", "2i", 0.0544, 0.7635, 0.9239], ["C", "2i", 0.1093, 0.3631, 0.1548], ["C", "2i", 0.1469, 0.0168, 0.8625], ["C", "2i", 0.1785, 0.18, 0.334], ["C", "2i", 0.2362, 0.7887, 0.0775], ["C", "2i", 0.2578, 0.3226, 0.3084], ["C", "2i", 0.3172, 0.0421, 0.0176], ["C", "2i", 0.3624, 0.9275, 0.1234], ["H", "2i", 0.113, 0.1044, 0.7813], ["H", "2i", 0.1263, 0.458, 0.0948], ["H", "2i", 0.254, 0.1159, 0.4348], ["H", "2i", 0.273, 0.7021, 0.1595], ["H", "2i", 0.4053, 0.3813, 0.3824], ["H", "2i", 0.4205, 0.1516, 0.0613], ["H", "2i", 0.5009, 0.9507, 0.2426], ["I", "2i", 0.1901, 0.7344, 0.4902], ["I", "2i", 0.2914, 0.4493, 0.7525]], "relaxed_in": "r²SCAN+rVV10", "before_relaxation": {"source": "a measured one from the Crystallography Open Database", "space_group": "P-1", "cell": {"a": 8.155, "b": 8.546, "c": 8.681, "alpha": 102.47, "beta": 117.42, "gamma": 93.41}, "sites": [["Mo", "2i", 0.041, 0.394, 0.387], ["C", "2i", 0.007, 0.878, 0.797], ["C", "2i", 0.044, 0.771, 0.907], ["C", "2i", 0.119, 0.355, 0.165], ["C", "2i", 0.148, 0.013, 0.846], ["C", "2i", 0.18, 0.184, 0.346], ["C", "2i", 0.221, 0.798, 0.072], ["C", "2i", 0.257, 0.317, 0.322], ["C", "2i", 0.309, 0.042, 0.001], ["C", "2i", 0.345, 0.935, 0.114], ["H", "2i", 0.129, 0.08, 0.771], ["H", "2i", 0.131, 0.442, 0.12], ["H", "2i", 0.24, 0.14, 0.443], ["H", "2i", 0.249, 0.727, 0.144], ["H", "2i", 0.381, 0.373, 0.395], ["H", "2i", 0.399, 0.134, 0.037], ["H", "2i", 0.459, 0.959, 0.221], ["I", "2i", 0.1923, 0.7282, 0.4934], ["I", "2i", 0.2775, 0.4609, 0.7609]]}}, "notes_on_the_results": {"notes": ["DFT reaches this structure both by itself and after a learned potential has taken the relaxation's first steps. No distortion of lower symmetry was looked for, except any that an order of spins or orbitals brings, so the crystal may be unstable against one.", "Through its 5 C and 4 I, Mo shares a face with 1 Mo.", "The strongest bonds, judged by their lengths, form separate Mo₂C₁₈H₁₄I₄ groups, and the shortest contact between those is H–H at 2.15 Å. Between atoms other than H it is C–C at 3.16 Å.", "The formation energy is relative to bcc Mo, graphite, H₂ molecules and solid I₂.", "No lower state came from starting with parallel or opposed spins.", "The band gap is indirect, from the zone-boundary point k = (0.5, 0, −0.5) to the zone-boundary point k = (0, 0, 0.5). The least direct gap lies at the zone-boundary point k = (0, 0, 0.5). Here k is in the reciprocal axes of the conventional cell.", "In our tests on crystals of molecules, so narrow a gap in r²SCAN+rVV10 was typically 25 to 40% narrower than HSE06's."]}, "run_times": {"relaxation_and_ground_state": ["The learned potential PET-MAD, first guess at the structure, which DFT may not use (38 atoms): 24 s on 4 vCPUs (AMD EPYC).", "r²SCAN+rVV10 single point, 5 runs (38 atoms): from 6 s (18 k-points, light settings) to 18 s (3×3×3 k-mesh, spin-polarised) on 16 vCPUs (AMD EPYC), summing to 60 s.", "r²SCAN+rVV10 relaxation, 4 runs (38 atoms): from 11 s (3×3×3 k-mesh, 2 steps) to 31 s (3×3×3 k-mesh, 10 steps) on 16 vCPUs (AMD EPYC), summing to 88 s.", "r²SCAN+rVV10 single point with band energies, 3 runs (38 atoms, 3×3×3 k-mesh): from 9 s (bands at 15 k-points) to 26 s (bands at 107 k-points) on 16 vCPUs (AMD EPYC), summing to 47 s.", "r²SCAN+rVV10+SOC single point with band energies (38 atoms, 18 k-points, bands at 13 k-points): 20 s on 16 vCPUs (AMD EPYC).", "Together these used 59 vCPU-minutes."]}}